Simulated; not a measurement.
{"formula": "BiSb7", "space_group": "Pm", "property": "Bader charges", "method": {"name": "r²SCAN+rVV10, with Bader's analysis of the density", "program": "our DFT code", "known_error": "In our tests on over 100 crystals, our DFT code's and VASP's mean charges of an element differed by 0.01 e in the median, and by about 0.3 e at most, in perchlorates, where our DFT code's match a calculation with all the electrons."}, "notes": ["Sites are numbered by element in the order of the structure's list, and are given only where an element's atoms differ by 0.05 e or more.", "A Bader charge is not an oxidation state: in a salt it's usually smaller, and in an alloy it also counts how the atoms share the space.", "Our own script averages the atoms' charges, and gives any maximum of the density on a bond between two like atoms of a non-metal or metalloid to those atoms.", "Electrons between the atoms, as in an electride, count as an atom's unless the density has a maximum there.", "The values leave out spin–orbit coupling."], "structure": {"cell": {"a": 6.314, "b": 4.352, "c": 9.16, "beta": 93.98}, "sites": [["Bi", "1a", 0, 0, 0], ["Sb", "1a", 0.0042, 0, 0.5031], ["Sb", "1a", 0.468, 0, 0.5347], ["Sb", "1a", 0.4765, 0, 0.0381], ["Sb", "1b", 0.5038, 0.5, 0.7478], ["Sb", "1b", 0.5065, 0.5, 0.2513], ["Sb", "1b", 0.9661, 0.5, 0.7763], ["Sb", "1b", 0.9688, 0.5, 0.2901]], "relaxed_in": "r²SCAN+rVV10", "starting_structure": "a calculated one from the Open Quantum Materials Database"}, "values": {"mean_charges_e": {"Bi": 0.19, "Sb": -0.03}, "charges_of_unlike_sites_e": {"Sb1": 0.04, "Sb2": -0.01, "Sb3": -0.08, "Sb4": 0.01, "Sb5": 0.01, "Sb6": -0.09, "Sb7": -0.07}, "mean_basin_volumes_Å3": {"Bi": 31.7, "Sb": 31.3}}, "ground_state": {"method": "r²SCAN+rVV10", "program": "our DFT code", "energy_above_hull_meV_per_atom": 6, "magnetic_order": "none"}, "run_times": {"this_property": ["Our DFT code, r²SCAN+rVV10 single point with Bader charges (8 atoms, 360 k-points): 20 s on 16 vCPUs (AMD EPYC)."]}}